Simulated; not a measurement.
{"formula": "SrRuAsF", "space_group": "P4/nmm", "property": "electric field gradients and quadrupole couplings", "method": {"name": "r²SCAN", "program": "dft", "known_error": "In our tests on 74 crystals, 83 quadrupole couplings of various elements lay typically 10% from the measured ones, and within 25% four times in five, though small ones can be far off."}, "notes": ["The gradients are for atoms at rest. Vzz is the tensor's principal value of largest size. A coupling is the size of eQVzz/h, for the isotope's tabulated quadrupole moment Q (Stone, IAEA, INDC(NDS)-0833, 2021)."], "caution": "Some of these results are doubtful; see the notes after them.", "structure": {"origin_choice": 2, "cell": {"a": 4.126, "c": 8.619}, "sites": [["Sr", "2c", 0.25, 0.25, 0.3402], ["Ru", "2a", 0.75, 0.25, 0], ["As", "2c", 0.25, 0.25, 0.8514], ["F", "2b", 0.75, 0.25, 0.5]], "relaxed_in": "r²SCAN", "starting_structure": "a calculated one from the Alexandria database"}, "values": {"sites": {"Sr": {"Vzz_1e21_V_per_m2": -1.6, "asymmetry": 0.0, "isotope": "87Sr", "quadrupole_coupling_size_MHz": 11.8, "highest_NQR_line_MHz": 1.96}, "Ru": {"Vzz_1e21_V_per_m2": 4.13, "asymmetry": 0.0, "isotope": "101Ru", "quadrupole_coupling_size_MHz": 46.0, "highest_NQR_line_MHz": 13.8}, "As": {"Vzz_1e21_V_per_m2": -6.04, "asymmetry": 0.0, "Vzz_axis": "along c", "isotope": "75As", "quadrupole_coupling_size_MHz": 45.4, "highest_NQR_line_MHz": 22.7}, "F": {"Vzz_1e21_V_per_m2": 0.68, "asymmetry": 0.0}}}, "ground_state": {"method": "r²SCAN", "program": "dft", "energy_above_hull_meV_per_atom": 0, "magnetic_order": "none"}, "notes_on_the_results": {"notes": ["By Löwdin's projections, As's p orbital along the axis of Vzz holds 1.25 electrons, and the two across it 1.16 each on average. These counts move charge from anions to cations, so they compare only between sites with like neighbours, and to about 0.03 electron. In our tests an imbalance of under 0.2 electron followed the gradient poorly.", "At Sr, Ru and F, a coarser mesh of k-points may change the gradient by up to a quarter, or by 0.04 × 10²¹ V/m² where it is small."]}, "run_times": {"this_property": ["r²SCAN single point with electric field gradients (8 atoms, 2,700 k-points): 14 s on 16 vCPUs (AMD EPYC).", "r²SCAN single point with electric field gradients (8 atoms, 1,210 k-points): 22 s on 4 vCPUs (AMD EPYC).", "r²SCAN single point (8 atoms, 576 k-points): 20 s on 4 vCPUs (AMD EPYC).", "Together these used 6.5 vCPU-minutes."]}}